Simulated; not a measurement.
{"formula": "SrYAgS3", "space_group": "C2/m", "property": "phonon spectrum", "method": {"name": "harmonic phonons by finite displacements in r²SCAN", "program": "Our DFT code for the forces and phonopy 4.13 for the interpolation, with our own scripts for the force constants and sums", "known_error": "In our tests of r²SCAN, 11 of 136 crystals with a measured structure had an imaginary mode, and in 7 crystals whose lowest mode was at 20i to 73i cm⁻¹, VASP's lay within 9 cm⁻¹ of it."}, "notes": ["The force constants are from frozen waves at 6 distinct wavevectors, on a superlattice that is at least 7 Å across.", "The LO–TO splitting is from Born charges and ε∞ found by perturbation theory in our DFT code with r²SCAN.", "The optical frequencies at Γ are without the shift of the longitudinal modes.", "The zone's boundary is listed only where a wave doubles the cell.", "The dispersion's lines are in the reciprocal axes of the conventional cell, and run from Γ up to the wave that doubles the primitive cell. A point with * is interpolated, which is least sure for the lowest branches, and can make a real mode imaginary. At ζ = 0 the longitudinal modes have their shift for that direction. On a superlattice under 10 Å across, a low mode with * can be off by half or more, as one was in our test of HfVGe.", "A negative frequency is an imaginary one.", "Wavevectors q are in the reciprocal axes of the conventional cell.", "The remaining notes are on the crystal's structure and ground state.", "r²SCAN puts Cu's and Ag's filled d levels too high, so such a compound's gap is typically 0.6 to 1.1 eV too narrow, and can close."], "caution": "Some of these results are doubtful; see the notes after them.", "structure": {"cell": {"a": 17.332, "b": 3.971, "c": 8.362, "beta": 103.61}, "sites": [["Ag", "4i", 0.021, 0, 0.7119], ["Sr", "4i", 0.3668, 0, 0.9297], ["Y", "4i", 0.3354, 0, 0.4137], ["S", "2a", 0, 0, 0], ["S", "2d", 0, 0.5, 0.5], ["S", "4i", 0.1724, 0, 0.3614], ["S", "4i", 0.1802, 0, 0.819]], "relaxed_in": "r²SCAN", "starting_structure": "a calculated one, made by putting other elements into a structure from the Materials Project or the Crystallography Open Database and relaxing it with the learned potential PET-OMat"}, "values": {"has_imaginary_modes": true, "most_imaginary_frequency_cm-1": -18, "most_imaginary_at": "q = (1/2, 1/2, 1/2)", "highest_frequency_cm-1": 314, "optical_frequencies_at_gamma_cm-1": [13, 48, 52, 57, 58, 74, 78, 81, 83, 102, 109, 129, 135, 139, 168, 169, 174, 185, 186, 203, 203, 207, 209, 210, 221, 234, 236, 238, 253, 266, 282, 295, 295], "highest_longitudinal_frequency_at_gamma_cm-1": 314, "frequencies_at_zone_boundary_cm-1": {"q = (1/2, 1/2, 1/2)": [-18, 37, 40, 48, 66, 86, 90, 92, 99, 101, 110, 112, 114, 129, 131, 155, 165, 173, 175, 181, 195, 199, 210, 215, 215, 225, 229, 236, 241, 243, 250, 253, 265, 275, 286, 291], "q = (1/2, 1/2, 0)": [-11, 42, 42, 65, 75, 86, 86, 90, 94, 96, 100, 112, 114, 123, 129, 139, 173, 177, 181, 183, 194, 203, 214, 214, 219, 220, 222, 230, 232, 242, 256, 257, 269, 279, 290, 290], "q = (1, 0, 0)": [11, 41, 42, 44, 46, 49, 53, 58, 68, 83, 90, 99, 102, 105, 109, 126, 148, 152, 168, 179, 192, 194, 206, 208, 210, 210, 222, 226, 234, 239, 248, 274, 280, 291, 295, 303], "q = (0, 0, 1/2)": [20, 38, 42, 53, 56, 58, 60, 65, 82, 89, 90, 94, 96, 107, 115, 120, 137, 160, 171, 184, 186, 189, 194, 201, 205, 208, 211, 221, 228, 234, 253, 274, 285, 286, 301, 313], "q = (1, 0, 1/2)": [20, 40, 41, 52, 59, 62, 68, 77, 78, 84, 94, 95, 101, 105, 108, 127, 130, 144, 173, 178, 187, 188, 197, 205, 208, 209, 212, 221, 232, 232, 255, 277, 280, 295, 303, 312]}, "dispersion_cm-1": {"(ζ, 0, 0)": {"ζ = 0": [0, 0, 0, 13, 48, 54, 57, 58, 74, 78, 81, 83, 102, 109, 129, 137, 139, 168, 169, 178, 185, 201, 203, 207, 209, 210, 221, 231, 235, 236, 253, 265, 282, 285, 295, 311], "ζ = 1/2*": [11, 24, 27, 40, 47, 54, 57, 64, 68, 71, 86, 88, 102, 108, 123, 130, 144, 162, 168, 179, 187, 200, 202, 208, 210, 211, 222, 229, 234, 237, 251, 270, 281, 287, 296, 308], "ζ = 1": [11, 41, 42, 44, 46, 49, 53, 58, 68, 83, 90, 99, 102, 105, 109, 126, 148, 152, 168, 179, 192, 194, 206, 208, 210, 210, 222, 226, 234, 239, 248, 274, 280, 291, 295, 303]}, "(0, ζ, 0)": {"ζ = 0": [0, 0, 0, 16, 48, 52, 57, 57, 74, 78, 81, 83, 102, 109, 129, 135, 139, 169, 169, 174, 186, 202, 203, 203, 209, 210, 221, 234, 236, 238, 253, 266, 282, 295, 295, 300], "ζ = 1/2*": [-11, 42, 42, 65, 75, 86, 87, 89, 94, 96, 100, 112, 114, 123, 129, 139, 173, 178, 180, 184, 193, 202, 213, 218, 218, 220, 221, 230, 233, 242, 255, 257, 267, 280, 289, 291], "ζ = 1": [11, 41, 42, 44, 46, 49, 53, 58, 68, 83, 90, 99, 102, 105, 109, 126, 148, 152, 168, 179, 192, 194, 206, 208, 210, 210, 222, 226, 234, 239, 248, 274, 280, 291, 295, 303]}, "(0, 0, ζ)": {"ζ = 0": [0, 0, 0, 13, 48, 52, 57, 58, 74, 78, 81, 83, 102, 109, 129, 139, 150, 168, 169, 175, 185, 186, 203, 206, 207, 209, 210, 221, 236, 236, 253, 266, 282, 284, 295, 314], "ζ = 1/4*": [16, 24, 33, 42, 52, 52, 56, 70, 73, 76, 86, 90, 100, 106, 122, 134, 145, 165, 169, 178, 186, 187, 202, 204, 206, 208, 210, 221, 228, 241, 250, 271, 283, 285, 298, 314], "ζ = 1/2": [20, 38, 42, 53, 56, 58, 60, 65, 82, 89, 90, 94, 96, 107, 115, 120, 137, 160, 171, 184, 186, 189, 194, 201, 205, 208, 211, 221, 228, 234, 253, 274, 285, 286, 301, 313]}}, "density_of_states": {"bin_width_cm-1": 20, "percent_of_modes": [1, 4, 7, 7, 11, 8, 7, 3, 5, 8, 10, 10, 6, 5, 6, 1], "percent_imaginary": 0.6}, "mean_frequency_cm-1": null, "zero_point_energy_meV_per_atom": null, "vibrational_entropy_J_per_K_mol_atoms": null, "isochoric_heat_capacity_J_per_K_mol_atoms": null}, "ground_state": {"method": "r²SCAN", "program": "our DFT code", "energy_above_hull_meV_per_atom": 4, "magnetic_order": "none"}, "notes_on_the_results": {"notes": ["There are imaginary modes at 2 of the 6 wavevectors that were calculated. The lowest calculated mode is 18i cm⁻¹ at q = (1/2, 1/2, 1/2). It has 93% of its kinetic energy on Ag, and moves the atoms mostly along b. Ag moves furthest. So the crystal would probably distort at 0 K, unless zero-point motion prevents it. Heat can make such a structure stable, which harmonic phonons can't show.", "The sums over the modes don't count as values, since they need every mode to be real. With every imaginary mode, which is 0.6% of all, taken as a real one of the same size, the sums over the zone give a mean frequency of 161 cm⁻¹, a zero-point energy of 30.0 meV per atom, and at 298 K an entropy of 36.4 and a heat capacity of 23.5 J/(K·mol of atoms)."]}, "run_times": {"this_property": ["Our DFT code, r²SCAN single point, 106 runs: from 8 s (12 atoms, 112 k-points) to 34 s (24 atoms, 56 k-points) on 16 vCPUs, summing to 37 min.", "Our DFT code, r²SCAN DFPT permittivity and Born charges with their ground state (12 atoms, 96 k-points, further k-points of its own for the field's response): 41 s on 16 vCPUs (AMD EPYC).", "phonopy, phonon spectrum and thermal properties from given force constants (12 atoms): 6 s on 4 vCPUs (AMD EPYC).", "phonopy, phonon density of states from given force constants (12 atoms): 3 s on 4 vCPUs (AMD EPYC).", "phonopy, phonon dispersion from given force constants (12 atoms): 2 s on 4 vCPUs (AMD EPYC).", "Together these used 10 vCPU-hours."]}}